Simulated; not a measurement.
{"formula": "TlMnHfS3", "space_group": "Cmcm", "property": "orbital make-up of the electronic states", "method": {"name": "r²SCAN, with Löwdin's projections of the states", "program": "our DFT code", "known_error": "In our tests on 61 crystals, our DFT code and VASP agreed within 0.05 eV on a centre and 1 point on a share nine times in ten, but another choice of orbitals often changes a share by 10 to 60% of itself, and typically moves a centre by 0.1 eV, or by 0.3 for an early metal's d and 0.7 for a metal's p."}, "notes": ["Our DFT code projects the states on free atoms' orbitals, made orthogonal by Löwdin's method, and our own script averages over energy, so counts and shares are approximate.", "A shell's centre is the mean energy of the middle 80% of its filled states, over all its element's atoms, and its marks are the means around their 10% and 90% points. Its count includes its share of the bonds, so a formally empty shell has one too.", "Energies are from the Fermi level, and states are counted down to −12 eV, or −17 for Tl 6s, Tl 6p, Hf 5d and S 3p. A shell may have gaps between its marks, so its centre is a mean and needn't be a level. Weight in a distant band can pull a mark far out, and the centre too.", "Densities of states are of both spins, and are converged to about 5%, except beside narrow peaks and in dips. Those at the Fermi level are averaged over about 0.1 eV, so beside a steep edge they take in its tail.", "The rest of the states lies in shells that aren't named, such as most elements' outer s, or in no orbital, as between the atoms. Most metals' empty p shells aren't projected on, so their neighbours' counts and shares take in part of that weight.", "These states are calculated without spin–orbit coupling, which would split Hf 5d and Tl 6p.", "The remaining notes are on the crystal's structure and ground state.", "Without a U, r²SCAN can turn an insulating sulfide or selenide with moments into a metal, as r²SCAN did GaV₄S₈ in our tests, though most such metals had no gap in HSE06 either.", "r²SCAN can give a metal moments that are too large, or that the real one lacks, and can choose the wrong order."], "caution": "The crystal's structure or ground state is in some doubt; see the notes after the results.", "values": {"filled_shells": {"Tl 6s": {"electrons_per_atom": 1.9, "centre_eV": -6.03, "lower_mark_eV": -7.7, "upper_mark_eV": -3.3}, "Tl 6p": {"electrons_per_atom": 0.9, "centre_eV": null, "lower_mark_eV": null, "upper_mark_eV": -1.9}, "Mn 3d": {"electrons_per_atom": 5.5, "centre_eV": -3.44, "lower_mark_eV": -5.5, "upper_mark_eV": -1.4}, "Hf 5d": {"electrons_per_atom": 2.9, "centre_eV": null, "lower_mark_eV": null, "upper_mark_eV": -0.6}, "S 3p": {"electrons_per_atom": 4.7, "centre_eV": -4.52, "lower_mark_eV": -6.5, "upper_mark_eV": -2.4}}, "states_at_the_fermi_level_per_eV_per_atom": 0.26, "mean_states_per_eV_per_atom_in_ranges_from_the_fermi_level": {"−1.5 to 0 eV": 0.16, "−0.3 to 0 eV": 0.19, "0 to 0.3 eV": 0.31, "0 to 1.5 eV": 0.53}, "shares_at_the_fermi_level_percent": {"Hf 5d": 46, "Mn 3d": 26, "Tl 6p": 10, "S 3p": 10, "the rest": 7}, "states_at_the_fermi_level_per_eV_per_atom_of_its_element": {"Tl 6s": 0.008, "Tl 6p": 0.16, "Mn 3d": 0.42, "Hf 5d": 0.72, "S 3p": 0.05}}, "structure": {"cell": {"a": 3.738, "b": 14.245, "c": 9.927}, "sites": [["Tl", "4c", 0, 0.2619, 0.25], ["Mn", "4c", 0, 0.5508, 0.25], ["Hf", "4a", 0, 0, 0], ["S", "4c", 0, 0.9467, 0.25], ["S", "8f", 0, 0.3771, 0.5392]], "relaxed_in": "r²SCAN", "starting_structure": "a calculated one from the Open Quantum Materials Database"}, "ground_state": {"method": "r²SCAN", "program": "our DFT code", "energy_above_hull_meV_per_atom": 70, "magnetic_order": "antiferromagnetic", "kind_of_order_is_decided_in_this_method": false}, "notes_on_the_results": {"notes": ["Part of Tl 6p lies far down, among the s bands, which pull its lower mark down to −14.4 eV, and can pull its centre too, which comes out at −6.43 eV, so neither is given as a value.", "Part of Hf 5d lies far down, among the s bands, which pull its lower mark down to −12.0 eV, and can pull its centre too, which comes out at −4.65 eV, so neither is given as a value.", "Within 1.5 eV of the Fermi level the density of states, per eV and atom and averaged over about 0.1 eV, is highest (0.83) at +1.15 eV. Within 1.5 eV of the Fermi level it is lowest (0.062) at −1.15 eV.", "The remaining notes are on the crystal's structure and ground state.", "The magnetic order is undecided, since the lowest states are too close to rank with confidence."]}, "run_times": {"this_property": ["Our DFT code, r²SCAN single point with density of states (24 atoms, 120 k-points, 630-point k-mesh for the density of states, spin-polarised): 3.9 min on 16 vCPUs (Intel Xeon)."]}}